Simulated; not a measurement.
{"formula": "C7H14Cl2N4O2Zn", "space_group": "P-1", "property": "relaxed structure and formation energy", "method": {"name": "r²SCAN+rVV10", "program": "dft", "known_error": "On molecular and organic crystals with hydrogen in our tests, none with a Hubbard U, it put 14 formation energies 0.1 eV per atom below their measured enthalpies, and made volumes 5% too small, on average. Its competing phases and elements may have used any of our builds. Put on one zero, their energies agreed within 0.13 meV per atom in nine of ten, but about one magnetic run in fifty ended in another state."}, "notes": ["The hull is built from a list of measured and predicted phases of these elements, in the same method. Most of those were relaxed by a learned potential and then loosely by DFT, which in a few left the potential's cell as it was.", "The formation energy leaves out zero-point energy, which matters with so much hydrogen, and in our tests those of compounds rich in N–H bonds lay 0.06 to 0.19 eV per atom below their measured enthalpies.", "The cohesive energy is relative to free atoms, and not to free molecules.", "An organic compound can lie far above the hull and still keep, since its bonds change only over high barriers.", "The groups are judged by their atoms' distances, and leave out bonds to metals.", "A label such as C1 counts that element's sites, in the structure's order.", "The formation energy is relative to hcp Zn, graphite, O₂ molecules, N₂ molecules, H₂ molecules and Cl₂ molecules.", "Our list of phases has no other structure of this formula, so none was compared.", "In a crystal of molecules, the gap in r²SCAN+rVV10 was typically 35 to 45% narrower than by G₀W₀ in our tests."], "structure": {"cell": {"a": 7.525, "b": 7.642, "c": 10.451, "alpha": 90.04, "beta": 90.79, "gamma": 90.58}, "sites": [["Zn", "2i", 0.2272, 0.1885, 0.3946], ["C", "2i", 0.1873, 0.3035, 0.8577], ["C", "2i", 0.2291, 0.1811, 0.9684], ["C", "2i", 0.3241, 0.2714, 0.6454], ["C", "2i", 0.3404, 0.7909, 0.7271], ["C", "2i", 0.3655, 0.7268, 0.5941], ["C", "2i", 0.4656, 0.7724, 0.0562], ["C", "2i", 0.4948, 0.6446, 0.1651], ["O", "2i", 0.3909, 0.2299, 0.0311], ["O", "2i", 0.478, 0.3068, 0.5846], ["N", "2i", 0.1888, 0.2101, 0.5807], ["N", "2i", 0.23, 0.6487, 0.5347], ["N", "2i", 0.3368, 0.3111, 0.7703], ["N", "2i", 0.4788, 0.2436, 0.456], ["H", "2i", 0.0661, 0.2617, 0.8083], ["H", "2i", 0.078, 0.1805, 0.6311], ["H", "2i", 0.1167, 0.6257, 0.584], ["H", "2i", 0.1259, 0.1877, 0.0405], ["H", "2i", 0.166, 0.4356, 0.895], ["H", "2i", 0.2352, 0.608, 0.4427], ["H", "2i", 0.2378, 0.0457, 0.9335], ["H", "2i", 0.2549, 0.9056, 0.7236], ["H", "2i", 0.2714, 0.6908, 0.7825], ["H", "2i", 0.3457, 0.7351, 0.0022], ["H", "2i", 0.3855, 0.6517, 0.2313], ["H", "2i", 0.4483, 0.9049, 0.0944], ["H", "2i", 0.4666, 0.8246, 0.7736], ["H", "2i", 0.5009, 0.5107, 0.1283], ["Cl", "2i", 0.1129, 0.4151, 0.2813], ["Cl", "2i", 0.1791, 0.9466, 0.2834]], "relaxed_in": "r²SCAN+rVV10", "before_relaxation": {"source": "a measured one from the Crystallography Open Database", "space_group": "P-1", "cell": {"a": 7.602, "b": 7.852, "c": 10.616, "alpha": 90.41, "beta": 91.92, "gamma": 91.27}, "sites": [["Zn", "2i", 0.2228, 0.1888, 0.3941], ["C", "2i", 0.1981, 0.3036, 0.8522], ["C", "2i", 0.2394, 0.1871, 0.9623], ["C", "2i", 0.3276, 0.2705, 0.6431], ["C", "2i", 0.3495, 0.7899, 0.7244], ["C", "2i", 0.3706, 0.7264, 0.5934], ["C", "2i", 0.4567, 0.7687, 0.061], ["C", "2i", 0.4846, 0.6474, 0.1693], ["O", "2i", 0.402, 0.2356, 0.0248], ["O", "2i", 0.48, 0.3071, 0.5832], ["N", "2i", 0.1929, 0.211, 0.579], ["N", "2i", 0.2341, 0.6488, 0.5346], ["N", "2i", 0.3451, 0.3082, 0.7665], ["N", "2i", 0.4759, 0.2441, 0.4554], ["H", "2i", 0.0921, 0.2626, 0.8072], ["H", "2i", 0.0961, 0.1826, 0.6139], ["H", "2i", 0.1371, 0.6339, 0.5729], ["H", "2i", 0.1453, 0.1917, 0.0216], ["H", "2i", 0.1773, 0.4176, 0.8832], ["H", "2i", 0.2427, 0.6134, 0.4583], ["H", "2i", 0.2459, 0.0706, 0.9319], ["H", "2i", 0.2793, 0.8901, 0.7225], ["H", "2i", 0.2923, 0.7034, 0.7728], ["H", "2i", 0.347, 0.7387, 0.0161], ["H", "2i", 0.39, 0.6568, 0.2279], ["H", "2i", 0.447, 0.8835, 0.094], ["H", "2i", 0.4631, 0.8172, 0.7622], ["H", "2i", 0.4855, 0.531, 0.1381], ["Cl", "2i", 0.108, 0.4099, 0.2848], ["Cl", "2i", 0.1729, 0.9488, 0.2871]]}}, "values": {"formation_energy_eV_per_atom": -0.348, "energy_above_hull_meV_per_atom": 228, "cohesive_energy_eV_per_atom": 4.21, "band_gap_eV": 4.69, "gap_is_direct": false, "least_direct_gap_eV": 4.71, "density_g_per_cm3": 1.78, "volume_Å3_per_atom": 10.01, "magnetic_order": "none", "covalent_groups_of_non_metals_per_formula_unit": {"C7H14N4O2": 1}, "dimensions_of_bonding": 0, "is_polar": false, "nearest_neighbours_Å": {"N–H": 1.01, "C–H": 1.08, "C–N": 1.3, "C–O": 1.35, "Zn–N": 1.98, "Zn–Cl": 2.21, "H–Cl": 2.26}, "neighbours": {"Zn": "2 N at 1.98 and 2.03 Å and 2 Cl at 2.21 and 2.27 Å [ZnN₂Cl₂, with angles of 80 to 124°]", "C1 and C7": "2 H at 1.08 to 1.10 Å (108° apart), 1 N at 1.46 Å and 1 C at 1.52 Å (N–C–C 109 to 110°)", "C2 and C6": "2 H at 1.09 to 1.10 Å (109° apart), 1 O at 1.42 Å and 1 C at 1.52 Å (O–C–C 111°)", "C3": "2 N at 1.30 and 1.34 Å and 1 O at 1.35 Å", "C4": "3 H at 1.09 Å and 1 C at 1.49 Å", "C5": "2 N at 1.31 and 1.32 Å (125° apart) and 1 C at 1.49 Å", "O1": "2 C at 1.42 Å (111° apart)", "O2": "1 C at 1.35 Å and 1 N at 1.43 Å (C–O–N 113°)", "N1": "1 H at 1.02 Å, 1 C at 1.30 Å and 1 Zn at 1.98 Å (C–N–Zn 115°)", "N2": "2 H at 1.01 and 1.02 Å (118° apart) and 1 C at 1.32 Å", "N3": "3 C (1 at 1.34 and 2 at 1.46 Å)", "N4": "1 C at 1.31 Å, 1 O at 1.43 Å (C–N–O 110°) and 1 Zn at 2.03 Å", "H1, H4, H5, H7, H8, H9, H10, H11, H12, H13 and H14": "1 C at 1.08 to 1.10 Å", "H2, H3 and H6": "1 N at 1.01 to 1.02 Å, facing 1 Cl at 2.26 to 2.41 Å (N–H···Cl 146 to 172°)", "Cl1": "1 H at 2.26 Å (bonded to another atom) and 1 Zn at 2.27 Å", "Cl2": "1 Zn at 2.21 Å"}, "lowest_mixture_of_other_formulas": [{"formula": "NH4Cl", "space_group": "P-43m", "share_of_atoms": 0.367, "formation_energy_eV_per_atom": -0.706, "structure_is_from": "the Materials Project"}, {"formula": "C", "share_of_atoms": 0.217}, {"formula": "NH4CH2O2N", "space_group": "Ibam", "share_of_atoms": 0.183, "formation_energy_eV_per_atom": -0.731, "structure_is_from": "the Materials Project"}, {"formula": "Zn2(NH3)2(NH2)3Cl", "space_group": "P2_12_12", "share_of_atoms": 0.111, "formation_energy_eV_per_atom": -0.512, "structure_is_from": "OQMD"}, {"formula": "NH3·H2O", "space_group": "Pbca", "share_of_atoms": 0.078, "formation_energy_eV_per_atom": -0.675}, {"formula": "ZnO", "space_group": "P6_3mc", "share_of_atoms": 0.044, "formation_energy_eV_per_atom": -1.665, "structure_is_from": "the Materials Project"}], "energy_above_that_mixture_meV_per_atom": 228}, "measured": ["Measured at 100 K: a = 7.602 Å, b = 7.852 Å, c = 10.616 Å, α = 90.41°, β = 91.92° and γ = 91.27° (Bolotin et al., Inorganic chemistry, 2014; COD 4341088). The relaxed volume is 5.1% smaller. In the measured cell, the relaxed fractional coordinates put every atom but H within 0.12 Å of its measured place, and every H within 0.26 Å. A measured place of H is often rough, above all where it was found with X-rays, which hardly see H and put it too near the atom that it is bonded to."], "notes_on_the_results": {"notes": ["DFT reaches this structure both by itself and after a learned potential has taken the relaxation's first steps. No distortion of lower symmetry was looked for, except any that an order of spins or orbitals brings, so the crystal may be unstable against one.", "Its volume ends 5% smaller than in the measured structure from which it began. The calculation leaves out thermal and zero-point expansion.", "The strongest bonds, judged by their lengths, form separate ZnC₇O₂N₄H₁₄Cl₂ groups, and the shortest contact between those is H–Cl at 2.26 Å. Between atoms other than H it is C–N at 3.19 Å.", "No moments survive from a start with parallel spins.", "The band gap is indirect, from the zone-boundary point k = (0, 0.5, 0) to the zone-boundary point k = (−0.5, 0.5, 0.5). The least direct gap lies at the zone-boundary point k = (−0.5, 0.5, 0.5). Here k is in the reciprocal axes of the conventional cell."]}, "run_times": {"relaxation_and_ground_state": ["The learned potential PET-MAD, first guess at the structure, which DFT may not use (60 atoms): 48 s on 4 vCPUs (AMD EPYC).", "r²SCAN+rVV10 single point, 2 runs (60 atoms, 18 k-points, spin-polarised): 11 to 14 s each on 16 vCPUs (AMD EPYC).", "r²SCAN+rVV10 relaxation, 3 runs (60 atoms): from 24 s (64 k-points, 2 steps) to 40 s (18 k-points, 16 steps) on 16 vCPUs (AMD EPYC), summing to 89 s.", "r²SCAN+rVV10 single point with band energies, 2 runs (60 atoms, 18 k-points): 20 s (bands at 44 k-points) and 23 s (bands at 72 k-points) on 16 vCPUs (AMD EPYC).", "Together these used 45 vCPU-minutes."]}}